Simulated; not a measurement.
{"formula": "Cs2BeZrSe4", "space_group": "Fddd", "property": "Bader charges", "method": {"name": "r²SCAN+rVV10, with Bader's analysis of the density", "program": "our DFT code", "known_error": "In our tests on over 100 crystals, our DFT code's and VASP's mean charges of an element differed by 0.01 e in the median, and by about 0.3 e at most, in perchlorates, where our DFT code's match a calculation with all the electrons."}, "notes": ["A Bader charge is not an oxidation state: in a salt it's usually smaller, and in an alloy it also counts how the atoms share the space.", "Our own script averages the atoms' charges, and gives any maximum of the density on a bond between two like atoms of a non-metal or metalloid to those atoms.", "The remaining notes are on the crystal's structure and ground state.", "The gap in r²SCAN+rVV10 is typically 20 to 30% too narrow, by our tests."], "structure": {"origin_choice": 2, "cell": {"a": 5.913, "b": 14.359, "c": 25.634}, "sites": [["Cs", "16g", 0.125, 0.125, 0.4481], ["Be", "8a", 0.125, 0.125, 0.125], ["Zr", "8b", 0.125, 0.125, 0.625], ["Se", "32h", 0.0978, 0.2816, 0.3228]], "relaxed_in": "r²SCAN+rVV10", "starting_structure": "a calculated one from the Alexandria database"}, "values": {"mean_charges_e": {"Cs": 0.81, "Be": 1.61, "Zr": 1.88, "Se": -1.28}, "mean_basin_volumes_Å3": {"Cs": 40.7, "Be": 2.6, "Zr": 15.6, "Se": 43.0}}, "ground_state": {"method": "r²SCAN+rVV10", "program": "our DFT code", "energy_above_hull_meV_per_atom": 64, "magnetic_order": "none"}, "run_times": {"this_property": ["Our DFT code, r²SCAN+rVV10 single point with Bader charges (16 atoms, 80 k-points): 22 s on 16 vCPUs (Intel Xeon)."]}}